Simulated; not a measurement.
{"formula": "BeSiN2", "space_group": "I-42d", "property": "point defect", "of": {"defect": "Be on Si's site"}, "method": {"name": "HSE06 supercell at one k-point, with the atoms held where r²SCAN left them after a search in PBEsol, and corrected for its size", "program": "VASP 6.6.1, with our DFT code for the band gap and the permittivities, and pydefect 0.10.1 for the correction", "known_error": "This sort of defect wasn't checked systematically, but donors' levels deeper than 0.1 eV were 0.3 eV from measured ones on average, and anion vacancies' 0.5 eV; it binds localised holes less deeply than our study in r²SCAN, by up to 2 eV in the widest gaps."}, "notes": ["Charges from +4 to −2 were calculated, in a supercell of 96 atoms whose images lie 9.5 Å apart. There, at one mean-value k-point, away from Γ, VASP relaxed 23 defect structures with PBEsol, and then, with r²SCAN, the best at each charge that the defect held. A relaxation stops, often at its first step in the second functional, once it is predicted to gain under 4 meV more in the first or 8 meV in the second, and that gain is counted. One that runs out of steps may have up to 50 meV left. The size correction (after Kumagai and Oba) uses a static permittivity of 8.2 to 8.4 by axis.", "VASP then ran HSE06 on six of the defect's structures and on the perfect cell, with the atoms held. Those are the states that were stable in r²SCAN or might become so, and the hybrid hasn't tested any other charge. The valence-band top is the perfect cell's highest level, moved by r²SCAN's step from its k-point to the true top, and the gap of 4.9 eV is HSE06's by our DFT code.", "This Be has no valence electron left to give once the defect's charge is −2, so at 0 the further holes are on the host's atoms. Only the nearest neighbours are listed, so longer bonds may be left out.", "The remaining notes are on the crystal's structure and ground state.", "The gap in r²SCAN is typically 20 to 30% too narrow, by our tests."], "caution": "Some of these results are doubtful; see the notes after them.", "values": {"host_band_gap_eV": 4.87, "transition_levels": [{"charges": "+1/0", "above_valence_band_eV": 0.9, "below_conduction_band_eV": 3.97}, {"charges": "0/-1", "above_valence_band_eV": 1.42, "below_conduction_band_eV": 3.45}, {"charges": "-1/-2", "above_valence_band_eV": 1.96, "below_conduction_band_eV": 2.9}]}, "structure": {"cell": {"a": 4.051, "c": 8.116}, "sites": [["Be", "4a", 0, 0, 0], ["Si", "4b", 0, 0, 0.5], ["N", "8d", 0.2558, 0.25, 0.125]], "relaxed_in": "r²SCAN", "starting_structure": "a calculated one from the Alexandria database"}, "ground_state": {"method": "r²SCAN", "program": "our DFT code", "energy_above_hull_meV_per_atom": 0, "magnetic_order": "none"}, "notes_on_the_results": {"notes": ["As the Fermi level rises through the gap, the defect's charge goes from +1 to 0, then −1, then −2. (+1/0) lies 0.90 eV above the valence-band top and 3.97 eV below the conduction-band bottom. (0/−1) lies 1.42 eV above the valence-band top and 3.45 eV below the conduction-band bottom. (−1/−2) lies 1.96 eV above the valence-band top and 2.90 eV below the conduction-band bottom.", "Counting from the valence-band top, the study from r²SCAN's energies, in the same gap, has (+2/+1) at 0.15 eV; (+1/0) at 1.01 eV; (0/−1) unsettled at 1.12 eV; (−1/−2) at 2.30 eV. That study's energy at a charge of −1 isn't plain r²SCAN's, whose self-interaction tends to spread a carrier. The trapped hole's energy is taken from its orbital, as calculated in the same structure without that carrier.", "At a charge of −2, it has 4 N at 1.76 Å, where Si had 4 N at 1.74 Å. At a charge of −1, with one unpaired electron and 63% of the atoms' spin on one N, it has 3 N at 1.68 Å, where Si had 4 N at 1.74 Å (of which 1 N is now 2.20 Å away), and lies 0.3 Å off the site. At a charge of 0, it has 4 N at 1.65 to 1.70 Å, where Si had 4 N at 1.74 Å, and lies 0.3 Å off the site, and two N have formed a bond of 1.63 Å. At a charge of +1, with one unpaired electron and 76% of the atoms' spin on two N, it has 4 N at 1.60 to 1.82 Å, where Si had 4 N at 1.74 Å, and lies 0.3 Å off the site, and 2 N atoms have moved 0.8 Å off their sites, and two N have formed a bond of 1.44 Å.", "At a charge of +2, HSE06 leaves a force of 2.2 eV/Å, net of any in the perfect cell, on an atom of a localised state that misses being stable by 0.20 eV, so that state might gain up to some tenths of an eV by relaxing. With self-interaction taken out, the study in r²SCAN traps a hole 2.30 eV from the valence-band top, at a charge of −1. Methods can differ by half an eV or more on such a carrier, even on one structure.", "HSE06 often makes so wide a gap too narrow, by a few tenths of an eV or, in the widest, by over 2 eV, so levels may lie further from one edge or both than is given, and one just inside the true gap may be missed.", "Another form of this crystal is 2 meV per atom lower, so this one may be unstable to a distortion that this supercell can't hold."]}, "run_times": {"this_property": ["Our DFT code, r²SCAN single point (8 atoms, 128 k-points): 5 s on 4 vCPUs (Intel Xeon).", "Our DFT code, HSE06 single point with band energies (8 atoms, 75 k-points, bands at 1 k-point): 8 s on 16 vCPUs (Intel Xeon).", "Our DFT code, r²SCAN single point with band energies (8 atoms, 245 k-points, bands at 4 k-points): 5 s on 4 vCPUs (Intel Xeon).", "Our DFT code, r²SCAN DFPT Γ-point phonons, permittivity and Born charges with their ground state (8 atoms, 128 k-points, further k-points of its own for the field's response): 17 s on 4 vCPUs (AMD EPYC).", "pydefect, finite-size charge corrections, 33 runs: 2 to 6 s each on 4 vCPUs, summing to 85 s.", "Its runs, timed or not, include those on the perfect crystal, and the semilocal search for the defect's structures."]}}